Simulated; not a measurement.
{"formula": "C6H20N6O8Pt", "space_group": "P-1", "property": "electric field gradients and quadrupole couplings", "method": {"name": "r²SCAN+rVV10", "program": "dft", "known_error": "In our tests on 74 crystals, 83 quadrupole couplings of various elements lay typically 10% from the measured ones, and within 25% four times in five, though small ones can be far off."}, "notes": ["The gradients are for atoms at rest. Vzz is the tensor's principal value of largest size. A coupling is the size of eQVzz/h, for the isotope's tabulated quadrupole moment Q (Stone, IAEA, INDC(NDS)-0833, 2021). A site's number counts its element's sites in the structure's order.", "Spin–orbit coupling is left out, which can move the gradients at and beside Pt. In our tests it moved some heavy elements' by next to nothing, and Bi's in Bi₂Se₃ by over half.", "Our tests had no ²H, and no ¹⁴N in a molecule. Where water or a CH₃, NH₃ or NH₄ group turns, a measured coupling is an average, and can be far smaller.", "The remaining notes are on the crystal's structure and ground state.", "In a crystal of molecules, the gap in r²SCAN+rVV10 was typically 35 to 45% narrower than by G₀W₀ in our tests."], "caution": "Some of these results are doubtful; see the notes after them.", "values": {"sites": {"Pt": {"Vzz_1e21_V_per_m2": null}, "C1": {"Vzz_1e21_V_per_m2": 3.28, "asymmetry": 0.6}, "C2": {"Vzz_1e21_V_per_m2": 1.16, "asymmetry": 0.51}, "C3": {"Vzz_1e21_V_per_m2": 1.14, "asymmetry": 0.41}, "O1": {"Vzz_1e21_V_per_m2": 21.4, "asymmetry": 0.91, "isotope": "17O", "quadrupole_coupling_size_MHz": 13.2, "highest_NQR_line_MHz": 3.55}, "O2": {"Vzz_1e21_V_per_m2": 22.3, "asymmetry": 0.64, "isotope": "17O", "quadrupole_coupling_size_MHz": 13.8, "highest_NQR_line_MHz": 3.88}, "O3": {"Vzz_1e21_V_per_m2": 21.8, "asymmetry": 0.63, "isotope": "17O", "quadrupole_coupling_size_MHz": 13.5, "highest_NQR_line_MHz": 3.8}, "O4": {"Vzz_1e21_V_per_m2": 21.1, "asymmetry": 0.92, "isotope": "17O", "quadrupole_coupling_size_MHz": 13.1, "highest_NQR_line_MHz": 3.51}, "N1": {"Vzz_1e21_V_per_m2": 8.47, "asymmetry": 0.19, "Vzz_axis": "towards a neighbouring O", "isotope": "14N", "quadrupole_coupling_size_MHz": 4.19, "highest_NQR_line_MHz": 3.34}, "N2": {"Vzz_1e21_V_per_m2": -1.99, "asymmetry": 0.18, "Vzz_axis": "at 68° to the line to its nearest atom, an H", "isotope": "14N", "quadrupole_coupling_size_MHz": 0.983, "highest_NQR_line_MHz": 0.782}, "N3": {"Vzz_1e21_V_per_m2": 0.44, "asymmetry": 0.42, "Vzz_axis": "towards a neighbouring O", "isotope": "14N", "quadrupole_coupling_size_MHz": 0.216, "highest_NQR_line_MHz": 0.184}, "H1": {"Vzz_1e21_V_per_m2": 2.76, "asymmetry": 0.05, "isotope": "2H", "quadrupole_coupling_size_MHz": 0.191, "highest_NQR_line_MHz": 0.145}, "H2": {"Vzz_1e21_V_per_m2": 3.15, "asymmetry": 0.05, "isotope": "2H", "quadrupole_coupling_size_MHz": 0.218, "highest_NQR_line_MHz": 0.166}, "H3": {"Vzz_1e21_V_per_m2": 2.8, "asymmetry": 0.04, "isotope": "2H", "quadrupole_coupling_size_MHz": 0.193, "highest_NQR_line_MHz": 0.147}, "H4": {"Vzz_1e21_V_per_m2": 2.79, "asymmetry": 0.04, "isotope": "2H", "quadrupole_coupling_size_MHz": 0.193, "highest_NQR_line_MHz": 0.146}, "H5": {"Vzz_1e21_V_per_m2": 2.76, "asymmetry": 0.02, "isotope": "2H", "quadrupole_coupling_size_MHz": 0.19, "highest_NQR_line_MHz": 0.144}, "H6": {"Vzz_1e21_V_per_m2": 3.03, "asymmetry": 0.05, "isotope": "2H", "quadrupole_coupling_size_MHz": 0.209, "highest_NQR_line_MHz": 0.16}, "H7": {"Vzz_1e21_V_per_m2": 2.72, "asymmetry": 0.04, "isotope": "2H", "quadrupole_coupling_size_MHz": 0.188, "highest_NQR_line_MHz": 0.143}, "H8": {"Vzz_1e21_V_per_m2": 3.12, "asymmetry": 0.05, "isotope": "2H", "quadrupole_coupling_size_MHz": 0.216, "highest_NQR_line_MHz": 0.165}, "H9": {"Vzz_1e21_V_per_m2": 2.79, "asymmetry": 0.22, "isotope": "2H", "quadrupole_coupling_size_MHz": 0.193, "highest_NQR_line_MHz": 0.155}, "H10": {"Vzz_1e21_V_per_m2": 2.71, "asymmetry": 0.04, "isotope": "2H", "quadrupole_coupling_size_MHz": 0.188, "highest_NQR_line_MHz": 0.143}}}, "structure": {"cell": {"a": 6.367, "b": 7.45, "c": 8.272, "alpha": 90.6, "beta": 106.67, "gamma": 101.63}, "sites": [["Pt", "1a", 0, 0, 0], ["C", "2i", 0.0133, 0.8112, 0.6842], ["C", "2i", 0.0883, 0.2608, 0.4951], ["C", "2i", 0.228, 0.7664, 0.7829], ["O", "2i", 0.1768, 0.5975, 0.2372], ["O", "2i", 0.2864, 0.0608, 0.348], ["O", "2i", 0.4516, 0.8148, 0.2154], ["O", "2i", 0.4761, 0.5296, 0.2003], ["N", "2i", 0.0849, 0.0911, 0.2439], ["N", "2i", 0.1915, 0.236, 0.9507], ["N", "2i", 0.3668, 0.6456, 0.2179], ["H", "2i", 0.0361, 0.6958, 0.4555], ["H", "2i", 0.0842, 0.3075, 0.8756], ["H", "2i", 0.1634, 0.1597, 0.5726], ["H", "2i", 0.2042, 0.6177, 0.7907], ["H", "2i", 0.2246, 0.3797, 0.5029], ["H", "2i", 0.284, 0.3205, 0.0564], ["H", "2i", 0.2904, 0.834, 0.9103], ["H", "2i", 0.3007, 0.2125, 0.887], ["H", "2i", 0.3249, 0.9617, 0.2876], ["H", "2i", 0.3531, 0.805, 0.7154]], "relaxed_in": "r²SCAN+rVV10", "starting_structure": "a measured one from the Crystallography Open Database"}, "ground_state": {"method": "r²SCAN+rVV10", "program": "dft", "energy_above_hull_meV_per_atom": 391, "magnetic_order": "none"}, "notes_on_the_results": {"notes": ["In 10²¹ V/m², Vzz comes out as +24.3 (asymmetry 0.55) at Pt. That isn't given as a value, since it's what is left of large parts that cancel, on which our codes have disagreed.", "By Löwdin's projections, N1's p orbital along the axis of Vzz holds 0.96 electrons, and the two across it 1.37 each on average; N2's p orbital along the axis of Vzz holds 1.55 electrons, and the two across it 1.38 each on average; N3's p orbital along the axis of Vzz holds 0.98 electrons, and the two across it 1.07 each on average. These counts move charge from anions to cations, so they compare only between sites with like neighbours, and to about 0.03 electron. In our tests such counts followed large changes of a gradient, but not always those of about 10%.", "Where the asymmetry is near 1, Vzz's sign and axis say little."]}, "run_times": {"this_property": ["r²SCAN+rVV10 single point with electric field gradients (41 atoms, 120 k-points): 20 s on 16 vCPUs (AMD EPYC).", "r²SCAN+rVV10 single point (41 atoms, 120 k-points): 23 s on 16 vCPUs (AMD EPYC).", "Together these used 11 vCPU-minutes."]}}